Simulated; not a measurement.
{"formula": "HgCd3S4", "space_group": "P-43m", "property": "point defect", "of": {"defect": "Cr on Cd's site"}, "method": {"name": "r²SCAN+rVV10 supercell at one k-point, searched from several starting structures in PBEsol, corrected for its size, and set against HSE06's band edges", "program": "VASP 6.6.1, with our DFT code for the band edges and the permittivity, and pydefect 0.10.1 for the correction", "known_error": "Twenty-nine levels of Ti to Cu, nearly all in tetrahedral semiconductors, were 0.2 eV from measured ones on average, but both in gaps of over 3.5 eV were 0.8 too high; formation energies were 0.5 eV off for Schottky and Frenkel pairs, nearly all in halides, and a like calculation of neutral oxygen vacancies was 0.8 eV off."}, "notes": ["Charges from +4 to −2 were calculated, in a supercell of 48 atoms whose images lie 10.2 Å apart. There, at one mean-value k-point, away from Γ, VASP relaxed 38 defect structures with PBEsol, and then, with r²SCAN+rVV10, the best at each charge that the defect held. A relaxation stops, often at its first step in the second functional, once it is predicted to gain under 4 meV more in the first or 8 meV in the second, and that gain is counted. One that runs out of steps may have up to 50 meV left. The size correction (after Kumagai and Oba) uses a static permittivity of 11.4.", "Where Cr has a partly filled d or f shell, its levels are less sure, since r²SCAN misplaces such a shell.", "Only the nearest neighbours are listed, so longer bonds may be left out.", "The remaining notes are on the crystal's structure and ground state.", "Without spin–orbit coupling, a narrow gap in r²SCAN+rVV10 of a compound of Sb, Te, Hg or Tl can be too wide as well as too narrow."], "caution": "Some of these results are doubtful; see the notes after them.", "values": {"host_band_gap_eV": 1.66, "stable_charges": [2, 1, 0], "transition_levels": [{"charges": "+2/+1", "above_valence_band_eV": 0.4, "below_conduction_band_eV": 1.26}, {"charges": "+1/0", "above_valence_band_eV": 1.05, "below_conduction_band_eV": 0.61}], "formation_energy_with_fermi_level_at_valence_band_top_eV": {"+3": 0.56, "+2": 0.06, "+1": 0.46, "0": 1.51, "-1": 3.67}, "formation_energy_with_fermi_level_in_mid_gap_eV": 1.29, "growth_for_these_energies": {"favours_the_defect": "most", "chemical_potentials_from_elements_at_0_K_eV": {"Cr": -2.05, "Cd": -1.09}, "in_equilibrium_with": ["the phases into which the crystal would decompose, in its place", "elemental Hg", "solid CdS from the Materials Project", "solid HgS from the Materials Project", "solid HgCr₂S₄ from the Materials Project"]}, "unpaired_electrons": {"+2": 2, "+1": 3, "0": 4}, "capture_of_a_carrier": {"charge_before": 0, "captures": "hole", "zero_phonon_line_eV": 1.05, "relaxation_energy_eV": 0.31, "mean_phonon_energy_meV": 29, "huang_rhys_factor": 10.6, "classical_barrier_to_nonradiative_capture_eV": 0.44, "emission_peak_if_radiative_eV": 0.74, "emission_width_at_300_K_eV": 0.31}}, "structure": {"cell": {"a": 5.861}, "sites": [["Hg", "1a", 0, 0, 0], ["Cd", "3c", 0, 0.5, 0.5], ["S", "4e", 0.2518, 0.2518, 0.2518]], "relaxed_in": "r²SCAN+rVV10", "starting_structure": "a calculated one from the Alexandria database"}, "ground_state": {"method": "r²SCAN+rVV10", "program": "our DFT code", "energy_above_hull_meV_per_atom": 15, "magnetic_order": "none"}, "notes_on_the_results": {"notes": ["Aligned by the mean electrostatic potential, HSE06's valence-band top lies 0.36 eV below r²SCAN+rVV10's, and its conduction-band bottom 0.28 eV above r²SCAN+rVV10's, whose gap is 1.03 eV with the supercell's settings. These values leave out spin–orbit coupling, which hardly changes the ground state's gap. Unless it is said below, a deep level stays put while those edges move, so its depth changes by that edge's shift.", "No negative state was found to be stable in the gap (though the crossing (0/−1) lies only 0.50 eV inside the conduction band).", "At a charge of +2, with two unpaired electrons and 86% of the atoms' spin on one Cr, it has 4 S at 2.23 Å, where Cd had 4 S at 2.53 Å. At a charge of +1, with three unpaired electrons and 91% of the atoms' spin on one Cr, it has 4 S at 2.31 Å, where Cd had 4 S at 2.53 Å. At a charge of 0, with four unpaired electrons and 92% of the atoms' spin on one Cr, it has 4 S at 2.38 Å, where Cd had 4 S at 2.53 Å.", "These energies put the crystal 15 meV per atom above its competing phases of other formulas, which is within the functional's error, so it is taken as level with them, which narrows the chemical potentials' range or fixes them.", "At a charge of 0 the defect can capture a hole from the valence-band top, which frees 1.05 eV. The atoms then move, by 3.2 amu^½ Å in mass-weighted distance, and give 0.31 eV to phonons, so the emission peaks at 0.74 eV. Of that relaxation, 0.12 eV is the correction for the cell's size, mostly for the ions' polarisation beyond it. The motion and its forces are only those within the cell. By the forces that set off that motion, the phonons' mean energy is 29 meV, and so the Huang–Rhys factor is 11. That makes the band 0.22 eV wide at half its height in the cold, and 0.31 eV at 300 K. The two states' parabolas cross 0.44 eV up, which is the classical barrier to capture without light. Any error in HSE06's gap passes into these energies. Stiff modes rule the phonons' mean energy, so the Huang–Rhys factor is a lower bound. This isn't the light of a transition within Cr's own d or f shells, which wasn't calculated. In our tests in GaN, this method's emission peaks were 0.15 to 0.9 eV too low.", "With the Fermi level at the valence-band top, the formation energy is 1.42 eV at a charge of +4 and 9.18 eV at −2. By these runs those charges are never stable, and in a larger cell the defect may not keep them."]}, "run_times": {"this_property": ["Our DFT code, r²SCAN single point, 2 runs (8 atoms): 5 s (54 k-points) and 10 s (256 k-points) on 4 vCPUs (AMD EPYC).", "Our DFT code, r²SCAN single point with band energies, 3 runs (8 atoms): from 6 s (5×5×5 k-mesh, bands at 4 k-points) to 8 s (54 k-points, bands at 19 k-points) on 4 vCPUs (AMD EPYC), summing to 21 s.", "Our DFT code, HSE06 single point (8 atoms, 5×5×5 k-mesh): 24 s on 16 vCPUs (AMD EPYC).", "Our DFT code, r²SCAN DFPT Γ-point phonons, permittivity and Born charges with their ground state (8 atoms, 108 k-points, 500-point k-mesh for the density and further k-points of its own for the field's response): 48 s on 16 vCPUs (AMD EPYC).", "pydefect, finite-size charge corrections, 41 runs: 2 to 3 s each on 4 vCPUs, summing to 92 s.", "Its runs, timed or not, include those on the perfect crystal, and any on an element, but not those behind its hull of competing phases."]}}